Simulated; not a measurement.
{"formula": "Ag2Te2O5", "space_group": "Ima2", "property": "electric field gradients and quadrupole couplings", "method": {"name": "r²SCAN+rVV10", "program": "dft", "known_error": "In our tests on 74 crystals, 83 quadrupole couplings of various elements lay typically 10% from the measured ones, and within 25% four times in five, though small ones can be far off."}, "notes": ["The gradients are for atoms at rest. Vzz is the tensor's principal value of largest size. A coupling is the size of eQVzz/h, for the isotope's tabulated quadrupole moment Q (Stone, IAEA, INDC(NDS)-0833, 2021). A site's number counts its element's sites in the structure's order.", "Spin–orbit coupling is left out, which can move the gradients at and beside Te. In our tests it moved some heavy elements' by next to nothing, and Bi's in Bi₂Se₃ by over half.", "The remaining notes are on the crystal's structure and ground state.", "r²SCAN+rVV10 puts Cu's and Ag's filled d levels too high, so such a compound's gap is typically 0.8 to 1.5 eV too narrow, and can close."], "caution": "Some of these results are doubtful; see the notes after them.", "values": {"sites": {"Ag": {"Vzz_1e21_V_per_m2": -13.6, "asymmetry": 0.26}, "Te1": {"Vzz_1e21_V_per_m2": -51.3, "asymmetry": 0.81}, "Te2": {"Vzz_1e21_V_per_m2": -50.7, "asymmetry": 0.21}, "O1": {"Vzz_1e21_V_per_m2": 11.4, "asymmetry": 0.33, "Vzz_axis": "towards a neighbouring Te", "isotope": "17O", "quadrupole_coupling_size_MHz": 7.08, "highest_NQR_line_MHz": 2.08}, "O2": {"Vzz_1e21_V_per_m2": 10.1, "asymmetry": 0.32, "Vzz_axis": "towards a neighbouring Te", "isotope": "17O", "quadrupole_coupling_size_MHz": 6.26, "highest_NQR_line_MHz": 1.84}, "O3": {"Vzz_1e21_V_per_m2": -9.57, "asymmetry": 0.73, "Vzz_axis": "at 87° to its shortest bond (to Te)", "isotope": "17O", "quadrupole_coupling_size_MHz": 5.92, "highest_NQR_line_MHz": 1.64}}}, "structure": {"cell": {"a": 12.891, "b": 6.433, "c": 6.397}, "sites": [["Ag", "8c", 0.133, 0.0302, 0], ["Te", "4a", 0, 0, 0.423], ["Te", "4b", 0.25, 0.5212, 0.0549], ["O", "4b", 0.25, 0.1714, 0.3412], ["O", "8c", 0.0674, 0.1677, 0.6191], ["O", "8c", 0.1407, 0.6921, 0.9316]], "relaxed_in": "r²SCAN+rVV10", "starting_structure": "a calculated one from the Alexandria database"}, "ground_state": {"method": "r²SCAN+rVV10", "program": "dft", "energy_above_hull_meV_per_atom": 70, "magnetic_order": "none"}, "notes_on_the_results": {"notes": ["By Löwdin's projections, O1's p orbital along the axis of Vzz holds 1.46 electrons, and the two across it 1.80 each on average; O2's p orbital along the axis of Vzz holds 1.48 electrons, and the two across it 1.78 each on average; O3's p orbital along the axis of Vzz holds 1.86 electrons, and the two across it 1.59 each on average. These counts move charge from anions to cations, so they compare only between sites with like neighbours, and to about 0.03 electron. In our tests such counts followed large changes of a gradient, but not always those of about 10%.", "Where the asymmetry is near 1, Vzz's sign and axis say little.", "The remaining notes are on the crystal's structure and ground state.", "The crystal's relaxation moved far from the starting structure."]}, "run_times": {"this_property": ["r²SCAN+rVV10 single point with electric field gradients (18 atoms, 128 k-points): 46 s on 4 vCPUs (AMD EPYC).", "r²SCAN+rVV10 single point (18 atoms, 128 k-points): 63 s on 4 vCPUs (AMD EPYC).", "Together these used 7.3 vCPU-minutes."]}}